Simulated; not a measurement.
{"formula": "Rb2TmBiS4", "space_group": "P2/m", "property": "electric field gradients and quadrupole couplings", "method": {"name": "r²SCAN+rVV10", "program": "our DFT code", "known_error": "In our tests on 74 crystals, 83 quadrupole couplings of various elements lay typically 10% from the measured ones, and within 25% four times in five, though small ones can be far off."}, "notes": ["The gradients are for atoms at rest. Vzz is the tensor's principal value of largest size. A coupling is the size of eQVzz/h, for the isotope's tabulated quadrupole moment Q (Stone, IAEA, INDC(NDS)-0833, 2021, and for Bi arXiv:2503.19488). A site's number counts its element's sites in the structure's order. The gradients are calculated with harder PAW data than usual, which can change the gradients at elements other than Bi by about a tenth.", "Spin–orbit coupling is left out, which can move the gradients at and beside Bi. In our tests it moved some heavy elements' by next to nothing, and Bi's in Bi₂Se₃ by over half.", "Any hyperfine field from the 4f moments of Tm is left out.", "The remaining notes are on the crystal's structure and ground state.", "Tm is calculated as trivalent, with its 4f electrons held in the core, so their moment and levels are left out. Its PAW file is pslibrary's, regenerated with an added f projector that was set by agreement with VASP.", "Tm's empty 4f level may really lie below the conduction band, and narrow the gap.", "Without spin–orbit coupling, the gap in r²SCAN+rVV10 of a compound of Pb, Bi or Po can be far wider than the real one, as it is in PbTe and Bi₂Te₃.", "With spin–orbit coupling a gap in r²SCAN+rVV10 is usually too narrow, so it needn't be nearer the real one than the gap without.", "The ground state's values with spin–orbit coupling are our DFT code's without it, plus the changes that VASP finds in r²SCAN, since our DFT code can't add it with our PAW files that hold 4f electrons in the core."], "caution": "The crystal's structure or ground state is in some doubt; see the notes after the results.", "structure": {"cell": {"a": 7.075, "b": 4.047, "c": 7.946, "beta": 106.9}, "sites": [["Rb", "1a", 0, 0, 0], ["Rb", "1e", 0.5, 0.5, 0], ["Tm", "1f", 0, 0.5, 0.5], ["Bi", "1g", 0.5, 0, 0.5], ["S", "2m", 0.221, 0, 0.6933], ["S", "2n", 0.2558, 0.5, 0.3011]], "relaxed_in": "r²SCAN+rVV10", "starting_structure": "a calculated one from the Alexandria database"}, "values": {"sites": {"Rb1": {"Vzz_1e21_V_per_m2": -6.72, "asymmetry": 0.03, "isotope": "87Rb", "quadrupole_coupling_size_MHz": 21.7, "highest_NQR_line_MHz": 10.9}, "Rb2": {"Vzz_1e21_V_per_m2": -6.26, "asymmetry": 0.15, "isotope": "87Rb", "quadrupole_coupling_size_MHz": 20.2, "highest_NQR_line_MHz": 10.1}, "Tm": {"Vzz_1e21_V_per_m2": null}, "Bi": {"Vzz_1e21_V_per_m2": 3.56, "asymmetry": 0.17, "Vzz_axis": "at 58° to its shortest bond (to S)", "isotope": "209Bi", "quadrupole_coupling_size_MHz": 36.3, "highest_NQR_line_MHz": 6.04}, "S1": {"Vzz_1e21_V_per_m2": 4.99, "asymmetry": 0.18, "isotope": "33S", "quadrupole_coupling_size_MHz": 8.38, "highest_NQR_line_MHz": 4.21}, "S2": {"Vzz_1e21_V_per_m2": -5.05, "asymmetry": 0.04, "isotope": "33S", "quadrupole_coupling_size_MHz": 8.48, "highest_NQR_line_MHz": 4.24}}}, "ground_state": {"method": "r²SCAN+rVV10", "program": "our DFT code", "energy_above_hull_meV_per_atom": 0, "magnetic_order_without_4f_moments": "none"}, "notes_on_the_results": {"notes": ["In 10²¹ V/m², Vzz comes out as +4.92 (asymmetry 0.08) at Tm. That isn't given as a value, since the 4f electrons are frozen as a round shell, which leaves out their own gradient.", "By Löwdin's projections, Bi's p orbital along the axis of Vzz holds 0.69 electrons, and the two across it 0.72 each on average. These counts move charge from anions to cations, so they compare only between sites with like neighbours, and to about 0.03 electron. In our tests an imbalance of under 0.2 electron followed the gradient poorly.", "The remaining notes are on the crystal's structure and ground state.", "The ground state's band edges weren't searched for again with spin–orbit coupling, so its gap with that may be too wide."]}, "run_times": {"this_property": ["Our DFT code, r²SCAN+rVV10 single point with electric field gradients (8 atoms, 168 k-points, 800 eV cutoff): 79 s on 4 vCPUs (Intel Xeon).", "Our DFT code, r²SCAN+rVV10 single point (8 atoms, 168 k-points): 33 s on 4 vCPUs (Intel Xeon).", "Together these used 7.5 vCPU-minutes."]}}